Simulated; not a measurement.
{"defect": "a vacancy of Si", "place": "4.6 Å into the Si from interface 1, the upper (001) face of Si under Al₂O₃", "stack": "Al₂O₃ on Si(001)", "series": ["the Si vacancy in a stack of Al₂O₃ on Si(001), by its depth at interface 1, the upper (001) face of Si under Al₂O₃"], "model": "The clean cell has 255 atoms and is 10.9 × 10.9 Å in the plane. It repeats 17 Å of Si and 15 Å of amorphous Al₂O₃, with no vacuum. The cell is a periodic stack of 17 Å of Si(001), at its own r²SCAN lattice in the plane, and 15 Å of amorphous Al₂O₃, of about 3.2 g/cm³. The channel's two faces have 24 Si–O and 4 Si–H bonds, and 2 Si–Si between their own atoms. The film has just enough oxygen to close every shell. The learned potentials NEP89 and PET-MAD melted the film and cooled it over about 110 ps, with restraints that kept the faces' chosen bonds, the layers and a small dipole, and kept it from crystallising. It was chosen from several such quenches for a clean gap and a weak field in the channel, in r²SCAN. r²SCAN made and undid 12 defects in it, to let it settle, and relaxed its atoms and its period. A real interface has many local structures, and this is only one model. The disorder of so small a cell leaves a built-in field of about 0.7 V/nm in the film, in HSE06, which shifts its levels with depth.", "method": "Plane-wave PAW DFT in our DFT code, with waves that fade out about a cutoff of 510 eV and end at 561, the one k-point (¼, ¼, ¼) and 0.01 eV of Gaussian smearing. The meta-GGA r²SCAN and the screened hybrid HSE06 each relaxed all the atoms, at a fixed lattice. The learned potential PET-MAD, which knows no charge, relaxed 64 starts near this site and proposed 28 forms. Rough neutral single points, and then the relaxed states' orbitals, suggested which charges could be stable with the Fermi level between about -0.2 and 1.4 eV on HSE06's scale below. No charge past ±4 was tried, nor past ±2 in a cell that differs from the clean one only by an O atom or an added H. r²SCAN relaxed the likeliest forms, and some that were built by rule, with the charge +2, +1, 0, −1, −2, −3 or −4. In each charge that it held, it also relaxed any new form among the lowest two that another learned potential found from those forms and 32 or more distortions. That search had two rounds, whose starts and forms are counted together, repeats included. The second had more and other distortions, and handed up to twice as many forms to r²SCAN. HSE06 relaxed the lowest of them and further starts, with the charge +2, +1, 0, −1 or −2. Each charge's lowest state was then solved again, in every functional, with a free spin and a search for lower electronic states. A charge counts only if it stays at the defect. Its periodic images are removed by this study's own solution of Komsa and Pasquarello's model, with a Gaussian charge and a fitted dipole between layers of calculated permittivity, lined up at the far atoms. As a check, HSE06 relaxed each state again in a cell of twice the area, without that search. A layer's band edges are calculated apart, in the same functional on a k-mesh, and lined up by the potential at its inner atoms. They are the bulk material's, and lack a thin layer's confinement, though a monolayer's are those of the lone sheet. A crystal's have r²SCAN's shift from spin–orbit coupling, which nothing else has, and a glass's lie in the tails of its bands. No energy has vibrations or temperature.", "known_errors": "Against 10 measured levels of dangling bonds at Si and SiC under SiO₂, HSE06 was 0.58 eV off on average (28% of the gap). That failed our check, as it did no better between like cases than predicting no change. On Si its +1/0 levels were on average 0.31 eV too low (28%), and its 0/−1 levels 0.13 eV too high (12%). On SiC those of a C adatom over a second-layer C, which may not be the measured centre, were 2.01 eV too high (62%). Against 46 measured levels of main-group defects in bulk crystals, placed in the middle of such stacks' channels, HSE06 gave a value for 43, and was 0.13 eV off on average (7% of the gap). That missed our marks, but beat predicting no change between like cases. Against 24 measured levels of transition metals placed likewise, HSE06 was 0.18 eV off on average (13% of the gap). That passed our check. Against 9 measured levels in insulators, which are less surely assigned, HSE06 gave a value for 7, and was 0.54 eV off on average (8% of the insulator's calculated gap), mostly too low. That missed our marks, but beat predicting no change between like cases. Against 36 measured valence offsets at insulators, HSE06 was 0.73 eV off on average (36% of their size), mostly too low. That missed our marks, but beat predicting no change between like cases. HSE06's isotropic hyperfine couplings were a median of 22% from 9 measured ones. That missed our marks, but beat predicting no change between like cases. This stack's HSE06 barrier for holes from Si into amorphous Al₂O₃, as a mean over its interfaces, is 0.44 eV (14%) under the median of 4 laboratories' measurements, which span 0.8 eV. This stack's HSE06 barrier for electrons from the valence edge of Si into amorphous Al₂O₃, as a mean over its interfaces, is 0.74 eV (22%) under the median of 2 laboratories' measurements. A 4×4 k-mesh moved r²SCAN's formation energies of seven defects by up to 0.03 eV (about 1%) in a stack on Si that is 12 Å wide, and a Si vacancy's by 0.18 eV (about 5%) in one of 11 Å. The search for forms had one round unless the method says two, and it can miss a lower one, above all in a glass. After one round, a harder search put some charge over 0.1 eV lower in r²SCAN in 18 of 70 random defects, by 0.55 eV on average (19% of those formation energies) and up to 1.3. After two, a third round did so in 8 of 50 others, by 0.47 eV on average (23% of those formation energies) and up to 1.0. A state with fewer than two unpaired electrons had our DFT code's light search for lower electronic states, and its standard one lowered none of 180 such states. In 139 defects, VASP's r²SCAN levels on the same structures differed by 0.02 eV on average (0.8% of the first layer's HSE06 gap).", "notes": ["In HSE06's charge −2 every held start rebonded, so that the defect left the site at which it was made, or spread into the glass. A level to a charge that stayed includes that rearrangement, which needn't be undone when the carrier returns.", "In r²SCAN charge +2 lies 2.74 eV lower, by its relaxation alone, once the defect has moved to a site nearby, which isn't counted here.", "In r²SCAN charge +1 lies 0.62 eV lower, by its relaxation alone, once the defect has moved to a site nearby, which isn't counted here.", "In r²SCAN charge 0 lies 1.47 eV lower, by its relaxation alone, once the defect has moved to a site nearby, which isn't counted here.", "In r²SCAN charge −1 lies 0.52 eV lower, by its relaxation alone, once the defect has moved to a site nearby, which isn't counted here.", "In r²SCAN charge −2 lies 0.59 eV lower, by its relaxation alone, once the defect has moved to a site nearby, which isn't counted here.", "In HSE06 these atoms have left their sites in the clean stack, by up to 1.5 Å: in charge 0 and −1, Si92. The energies and levels of such a charge include that rearrangement.", "A cell of twice the area moves HSE06's energy of charge +1 by +0.15 eV, 0 by +0.22 eV and −1 by +0.25 eV, so the values aren't converged to better than that.", "In a cell of twice the area, charge −1 relaxed to other bonds, which is part of its change there.", "At a level outside the gap of Si, one of the two charges would in time give its carrier to those bands. It stays at the defect here, since this thin cell's gap is wider or its own atoms hold it."], "conventions": "Edges, levels and orbitals count from each functional's own valence edge of Si, where that layer comes nearest to the defect. A formation energy has the Fermi level there, and exchanges atoms with Si. A solid element has its r²SCAN structure, a dense k-mesh, and no spin unless it's Cr, Mn, Fe, Co or Ni. Atoms keep their numbers in the clean stack. The near atoms' places count from the defect's centre, with z across the layers. Each is at its periodic image nearest that, so a bond may cross the cell's edge. An IAO charge is an atom's charge in our DFT code's intrinsic atomic orbitals. A distortion includes any shift of whole layers against each other, which so small a cell can exaggerate.", "the_site_in_the_clean_stack_in_HSE06": {"atoms": [{"atom": "Si76", "bonds_angstrom": ["Si 2.321", "Si 2.324", "Si 2.334", "Si 2.351"], "bond_angles_degrees": [105.5, 107.8, 109.3, 109.6, 110.7, 113.6], "iao_charge": -0.01}], "distances_between_its_neighbours_angstrom": [3.71, 3.77, 3.79, 3.81, 3.85, 3.91]}, "band_edges_eV": {"HSE06": {"Si": {"valence": 0.0, "conduction": 1.13}, "amorphous Al₂O₃": {"valence": -2.2, "conduction": 3.24}}, "HISS": {"Si": {"valence": 0.0, "conduction": 1.41}, "amorphous Al₂O₃": {"valence": -2.63, "conduction": 3.87}}, "TASK": {"Si": {"valence": 0.0, "conduction": 1.0}, "amorphous Al₂O₃": {"valence": -1.86, "conduction": 4.25}}, "r²SCAN": {"Si": {"valence": 0.0, "conduction": 0.76}, "amorphous Al₂O₃": {"valence": -1.6, "conduction": 2.78}}, "G₀W₀ from HSE06, in the bulk crystal, on HSE06's scale, with no like correction to the defect's levels": {"known_error": "G₀W₀'s edges aren't shown to be better than the hybrids'. It has no vertex terms or vibrations, its gap of Si is 1.41 eV, or 26% over the 1.12 measured at room temperature, and a start from r²SCAN made seven crystals' gaps 6 to 15% narrower.", "Si": {"valence": -0.55, "conduction": 0.86}}}, "lowest held charges as the Fermi level rises through the gap of Si": {"HSE06": ["0", "−2"], "HISS": ["+1", "0", "−2"], "TASK": ["0", "−2"], "r²SCAN": ["0", "−2"]}, "charge_transition_levels": [{"charges": "+2/+1", "eV": {"HSE06": -0.22, "HISS": -0.13, "TASK": -0.43, "r²SCAN": -0.34}, "against Si": {"under the valence edge": ["HSE06", "HISS", "TASK", "r²SCAN"]}, "in_HSE06": {"both_charges_can_be_the_lowest": true, "mass_weighted_distortion_angstrom_root_u": 2.2, "from the edges of Si, eV": {"over_valence": -0.22, "under_conduction": 1.35}, "from the edges of amorphous Al₂O₃, eV": {"over_valence": 1.98, "under_conduction": 3.46}, "at the fixed atoms of charge +2": {"vertical_level_eV": -0.02, "relaxation_energy_eV": 0.2}, "eV in a cell of twice the area": -0.16}}, {"charges": "+1/0", "eV": {"HSE06": -0.15, "HISS": 0.12, "TASK": -0.41, "r²SCAN": -0.14}, "against Si": {"under the valence edge": ["HSE06", "TASK", "r²SCAN"], "in the gap": ["HISS"]}, "in_HSE06": {"both_charges_can_be_the_lowest": true, "mass_weighted_distortion_angstrom_root_u": 11.0, "note": "The two charges differ in their bonds, so the distortion and any relaxation energy include that rebonding, which may have a barrier.", "from the edges of Si, eV": {"over_valence": -0.15, "under_conduction": 1.28}, "from the edges of amorphous Al₂O₃, eV": {"over_valence": 2.05, "under_conduction": 3.39}, "at the fixed atoms of charge +1": {"vertical_level_eV": 0.45, "relaxation_energy_eV": 0.6}, "eV in a cell of twice the area": -0.09}}, {"charges": "0/−1", "eV": {"HSE06": 1.08, "HISS": 1.37, "TASK": 0.81, "r²SCAN": 0.73}, "against Si": {"in the gap": ["HSE06", "HISS", "TASK", "r²SCAN"]}, "in_HSE06": {"both_charges_can_be_the_lowest": false, "mass_weighted_distortion_angstrom_root_u": 6.1, "note": "The two charges differ in their bonds, so the distortion and any relaxation energy include that rebonding, which may have a barrier.", "from the edges of Si, eV": {"over_valence": 1.08, "under_conduction": 0.05}, "from the edges of amorphous Al₂O₃, eV": {"over_valence": 3.28, "under_conduction": 2.16}, "at the fixed atoms of charge 0": {"vertical_level_eV": 1.43, "relaxation_energy_eV": 0.35}, "at the fixed atoms of charge −1": {"vertical_level_eV": 0.65, "relaxation_energy_eV": 0.43}, "eV in a cell of twice the area": 1.11}}, {"charges": "0/−2", "eV": {"HSE06": 0.82, "HISS": 1.02, "TASK": 0.78, "r²SCAN": 0.56}, "against Si": {"in the gap": ["HSE06", "HISS", "TASK", "r²SCAN"]}, "in_HSE06": {"both_charges_can_be_the_lowest": true, "mass_weighted_distortion_angstrom_root_u": 15.4, "note": "The two charges differ in their bonds, so the distortion and any relaxation energy include that rebonding, which may have a barrier.", "from the edges of Si, eV": {"over_valence": 0.82, "under_conduction": 0.31}, "from the edges of amorphous Al₂O₃, eV": {"over_valence": 3.02, "under_conduction": 2.42}, "eV in a cell of twice the area": 0.76}}, {"charges": "−1/−2", "eV": {"HSE06": 0.56, "HISS": 0.67, "TASK": 0.75, "r²SCAN": 0.39}, "against Si": {"in the gap": ["HSE06", "HISS", "TASK", "r²SCAN"]}, "in_HSE06": {"both_charges_can_be_the_lowest": false, "mass_weighted_distortion_angstrom_root_u": 17.4, "note": "The two charges differ in their bonds, so the distortion and any relaxation energy include that rebonding, which may have a barrier.", "from the edges of Si, eV": {"over_valence": 0.56, "under_conduction": 0.56}, "from the edges of amorphous Al₂O₃, eV": {"over_valence": 2.76, "under_conduction": 2.67}, "at the fixed atoms of charge −1": {"vertical_level_eV": 1.46}, "at the fixed atoms of charge −2": {"vertical_level_eV": 0.86}, "eV in a cell of twice the area": 0.41}}], "U = E(q+1) + E(q−1) − 2E(q), in eV, by q": {"+1": {"HSE06": 0.07, "HISS": 0.25, "TASK": 0.02, "r²SCAN": 0.2}, "0": {"HSE06": 1.23, "HISS": 1.26, "TASK": 1.23, "r²SCAN": 0.87}, "−1": {"r²SCAN": -0.33}}, "charge_states": [{"charge": "+2", "formation_energy_eV": {"HSE06": 3.61, "HISS": 3.82, "r²SCAN": 3.71}, "in_HSE06": {"net_spin_moment_mu_B": 0, "atoms": [{"atom": "Si82", "bonds_angstrom": {"Si90": 2.415, "Si91": 2.417, "Si73": 2.449}, "bond_angles_degrees": [94.0, 99.0, 104.1], "iao_charge": -0.02, "iao_charge_in_the_clean_stack": 0.01}, {"atom": "Si69", "bonds_angstrom": {"Si77": 2.377, "Si58": 2.4, "Si63": 2.484}, "bond_angles_degrees": [99.3, 101.8, 108.1], "iao_charge": -0.03, "iao_charge_in_the_clean_stack": 0.0}, {"atom": "Si87", "bonds_angstrom": {"Si92": 2.275, "Si79": 2.345, "Si95": 2.349}, "bond_angles_degrees": [104.0, 112.5, 118.1], "iao_charge": 0.09, "iao_charge_in_the_clean_stack": 0.0}, {"atom": "Si68", "bonds_angstrom": {"Si59": 2.313, "Si60": 2.319, "Si75": 2.319}, "bond_angles_degrees": [115.9, 116.8, 118.1], "iao_charge": 0.19, "iao_charge_in_the_clean_stack": 0.0}], "distances_across_the_defect_angstrom": {"Si82–Si69": 2.8, "Si69–Si87": 3.59, "Si82–Si87": 3.6, "Si82–Si68": 3.93, "Si69–Si68": 4.0, "Si87–Si68": 4.36}, "largest_move_of_a_host_atom_angstrom": {"within 5 Å": 0.53, "beyond": 0.47}, "localised_orbitals": [{"eV": 0.01, "spin": "both", "filling": 0.0, "share_on_the_near_atoms": 0.61, "largest_shares": {"Si68": 0.34}}, {"eV": 0.27, "spin": "both", "filling": 0.0, "share_on_the_near_atoms": 0.64, "largest_shares": {"Si87": 0.31, "Si95": 0.05}}, {"eV": 0.73, "spin": "both", "filling": 0.0, "share_on_the_near_atoms": 0.61, "largest_shares": {"Si69": 0.18, "Si82": 0.15, "Si63": 0.09, "Si54": 0.04}}], "included_correction_for_periodic_images_eV": 0.13, "near_atoms_angstrom": {"Si69": [1.01, 1.3, -0.92], "Si82": [-0.96, 1.3, 1.06], "Si87": [1.48, -1.31, 1.5], "Si68": [-1.69, -1.6, -1.47], "Si91": [-2.5, 0.0, 2.4], "Si63": [2.47, -0.01, -2.44], "Si92": [-0.02, -2.69, 2.5], "Si58": [-0.12, 2.66, -2.54], "Si77": [2.59, 2.67, 0.21], "Si60": [-0.04, -2.76, -2.62], "Si73": [-2.72, 2.71, 0.1], "Si59": [-2.85, 0.05, -2.6], "Si79": [2.75, -2.73, 0.13], "Si90": [-0.01, 2.67, 2.81], "Si95": [2.63, 0.04, 3.05], "Si75": [-2.88, -2.83, 0.1], "Si55": [1.25, -1.35, -3.97], "Si100": [-1.45, -1.5, 3.88]}}, "change of HSE06's formation energy in a cell of twice the area, eV": 0.09}, {"charge": "+1", "formation_energy_eV": {"HSE06": 3.39, "HISS": 3.69, "r²SCAN": 3.37}, "in_HSE06": {"net_spin_moment_mu_B": 1, "atoms": [{"atom": "Si82", "bonds_angstrom": {"Si90": 2.419, "Si91": 2.42, "Si73": 2.463}, "bond_angles_degrees": [93.3, 98.9, 103.4], "iao_charge": 0.0, "iao_charge_in_the_clean_stack": 0.01}, {"atom": "Si69", "bonds_angstrom": {"Si77": 2.376, "Si58": 2.41, "Si63": 2.491}, "bond_angles_degrees": [98.7, 101.8, 107.8], "iao_charge": -0.02, "iao_charge_in_the_clean_stack": 0.0}, {"atom": "Si87", "bonds_angstrom": {"Si92": 2.281, "Si79": 2.353, "Si95": 2.357}, "bond_angles_degrees": [103.1, 111.7, 117.1], "iao_charge": 0.09, "iao_charge_in_the_clean_stack": 0.0}, {"atom": "Si68", "bonds_angstrom": {"Si75": 2.33, "Si59": 2.34, "Si60": 2.342}, "bond_angles_degrees": [109.8, 110.2, 111.4], "iao_charge": -0.05, "iao_charge_in_the_clean_stack": 0.0}], "distances_across_the_defect_angstrom": {"Si82–Si69": 2.76, "Si69–Si87": 3.52, "Si82–Si87": 3.54, "Si82–Si68": 3.61, "Si69–Si68": 3.73, "Si87–Si68": 4.03}, "largest_move_of_a_host_atom_angstrom": {"within 5 Å": 0.54, "beyond": 0.46}, "hirshfeld_spins": {"Si68": 0.47}, "hyperfine_couplings_MHz": [{"atom": "Si68", "isotope": "Si-29", "isotropic": -262.3, "principal_values": [-381.8, -202.6, -202.5]}, {"atom": "Si69", "isotope": "Si-29", "isotropic": -57.8, "principal_values": [-63.7, -56.0, -53.8]}, {"atom": "Si52", "isotope": "Si-29", "isotropic": -28.8, "principal_values": [-38.6, -24.3, -23.3]}, {"atom": "Si82", "isotope": "Si-29", "isotropic": -9.1, "principal_values": [-10.1, -9.5, -7.5]}], "localised_orbitals": [{"eV": 0.44, "spin": "down", "filling": 0.0, "share_on_the_near_atoms": 0.64, "largest_shares": {"Si87": 0.28, "Si69": 0.06, "Si92": 0.04}}, {"eV": 0.46, "spin": "up", "filling": 0.0, "share_on_the_near_atoms": 0.64, "largest_shares": {"Si87": 0.32, "Si95": 0.05}}, {"eV": 0.73, "spin": "down", "filling": 0.0, "share_on_the_near_atoms": 0.67, "largest_shares": {"Si68": 0.33}}], "included_correction_for_periodic_images_eV": 0.04, "near_atoms_angstrom": {"Si69": [1.02, 1.3, -0.89], "Si82": [-0.93, 1.29, 1.06], "Si68": [-1.5, -1.42, -1.26], "Si87": [1.47, -1.27, 1.47], "Si91": [-2.49, 0.0, 2.39], "Si63": [2.47, -0.02, -2.43], "Si92": [-0.01, -2.68, 2.49], "Si58": [-0.12, 2.65, -2.53], "Si77": [2.61, 2.69, 0.21], "Si60": [-0.09, -2.74, -2.59], "Si59": [-2.82, -0.01, -2.57], "Si73": [-2.71, 2.71, 0.1], "Si79": [2.74, -2.72, 0.12], "Si90": [0.0, 2.68, 2.81], "Si75": [-2.84, -2.79, 0.06], "Si95": [2.63, 0.05, 3.03], "Si55": [1.24, -1.37, -3.94], "Si100": [-1.44, -1.5, 3.87]}}, "change of HSE06's formation energy in a cell of twice the area, eV": 0.15}, {"charge": "0", "formation_energy_eV": {"HSE06": 3.24, "HISS": 3.8, "r²SCAN": 3.23}, "in_HSE06": {"net_spin_moment_mu_B": 0, "atoms": [{"atom": "Si82", "bonds_angstrom": {"Si73": 2.406, "Si90": 2.406, "Si91": 2.444}, "bond_angles_degrees": [89.0, 98.2, 104.6], "iao_charge": 0.0, "iao_charge_in_the_clean_stack": 0.01}, {"atom": "Si69", "bonds_angstrom": {"Si77": 2.368, "Si58": 2.371, "Si63": 2.495}, "bond_angles_degrees": [99.5, 100.5, 109.5], "iao_charge": -0.02, "iao_charge_in_the_clean_stack": 0.0}, {"atom": "Si87", "bonds_angstrom": {"Si92": 2.29, "Si79": 2.34, "Si103": 2.372, "Si95": 2.374}, "bond_angles_degrees": [97.1, 100.4, 102.6, 106.8, 117.9, 126.5], "iao_charge": -0.07, "iao_charge_in_the_clean_stack": 0.0}, {"atom": "Si68", "bonds_angstrom": {"Si75": 2.315, "Si60": 2.377, "Si59": 2.448, "Si92": 2.532}, "bond_angles_degrees": [76.4, 102.9, 103.2, 109.8, 109.9, 145.3], "iao_charge": -0.02, "iao_charge_in_the_clean_stack": 0.0}, {"atom": "Si92", "bonds_angstrom": {"Si87": 2.29, "Si84": 2.357, "Si100": 2.446, "Si68": 2.532}, "bond_angles_degrees": [86.4, 97.9, 100.3, 115.3, 121.7, 132.4], "iao_charge": -0.09, "iao_charge_in_the_clean_stack": -0.16}, {"atom": "Si103", "bonds_angstrom": {"H114": 1.485, "O106": 1.672, "Si93": 2.344, "Si87": 2.372}, "bond_angles_degrees": [104.5, 106.1, 108.7, 109.4, 113.6, 113.9], "iao_charge": 0.66, "iao_charge_in_the_clean_stack": 0.66}], "distances_across_the_defect_angstrom": {"Si82–Si69": 2.69, "Si82–Si68": 3.52, "Si69–Si68": 3.75, "Si82–Si87": 4.17, "Si87–Si68": 4.21, "Si69–Si87": 4.33}, "new_bonds_angstrom": {"Si68–Si92": 2.53, "Si87–Si103": 2.37}, "broken_bonds_angstrom": {"Si92–Si103": 3.58}, "largest_move_of_a_host_atom_angstrom": {"within 5 Å": 1.48, "beyond": 0.98}, "localised_orbitals": [{"eV": 1.39, "spin": "both", "filling": 0.0, "share_on_the_near_atoms": 0.57, "largest_shares": {"Si69": 0.16, "Si82": 0.13, "Si63": 0.09, "Si54": 0.05}}], "included_correction_for_periodic_images_eV": 0.0, "near_atoms_angstrom": {"Si69": [0.9, 1.34, -0.87], "Si82": [-0.99, 1.31, 1.05], "Si68": [-1.47, -1.57, -0.9], "Si92": [-0.63, -1.97, 1.46], "Si87": [1.59, -1.82, 1.99], "Si63": [2.36, -0.03, -2.35], "Si91": [-2.67, 0.12, 2.37], "Si59": [-2.77, -0.09, -2.35], "Si77": [2.52, 2.65, 0.26], "Si58": [-0.18, 2.67, -2.51], "Si60": [-0.13, -2.79, -2.44], "Si73": [-2.74, 2.69, 0.14], "Si90": [-0.04, 2.64, 2.82], "Si79": [2.77, -2.86, 0.26], "Si95": [2.64, -0.04, 3.15], "Si100": [-1.55, -1.39, 3.65], "Si55": [1.16, -1.41, -3.85], "Si75": [-3.08, -2.96, 0.02], "Si84": [-1.47, -4.17, 1.22], "Si103": [1.72, -3.43, 3.74], "H114": [0.44, -3.62, 4.47], "O106": [2.85, -2.8, 4.8], "Si93": [2.64, -5.41, 2.9]}}, "change of HSE06's formation energy in a cell of twice the area, eV": 0.22, "higher_forms_without_the_electronic_search": {"HSE06": [{"eV_higher": 0.16, "net_spin_moment_mu_B": 0}], "r²SCAN": [{"eV_higher": 0.06, "net_spin_moment_mu_B": 0}, {"eV_higher": 0.3, "net_spin_moment_mu_B": 0}]}}, {"charge": "−1", "formation_energy_eV": {"HSE06": 4.31, "HISS": 5.18, "r²SCAN": 3.95}, "in_HSE06": {"net_spin_moment_mu_B": 1, "atoms": [{"atom": "Si82", "bonds_angstrom": {"Si73": 2.393, "Si90": 2.399, "Si91": 2.399}, "bond_angles_degrees": [91.1, 98.9, 102.2], "iao_charge": -0.12, "iao_charge_in_the_clean_stack": 0.01}, {"atom": "Si69", "bonds_angstrom": {"Si58": 2.369, "Si77": 2.373, "Si63": 2.416}, "bond_angles_degrees": [101.1, 101.2, 104.3], "iao_charge": -0.15, "iao_charge_in_the_clean_stack": 0.0}, {"atom": "Si87", "bonds_angstrom": {"Si92": 2.294, "Si79": 2.345, "Si103": 2.358, "Si95": 2.37}, "bond_angles_degrees": [97.9, 98.7, 100.1, 109.5, 118.5, 125.0], "iao_charge": -0.05, "iao_charge_in_the_clean_stack": 0.0}, {"atom": "Si68", "bonds_angstrom": {"Si75": 2.334, "Si60": 2.384, "Si59": 2.437, "Si92": 2.512}, "bond_angles_degrees": [75.4, 102.9, 103.2, 109.9, 112.1, 143.3], "iao_charge": 0.0, "iao_charge_in_the_clean_stack": 0.0}, {"atom": "Si92", "bonds_angstrom": {"Si87": 2.294, "Si84": 2.397, "Si100": 2.462, "Si68": 2.512}, "bond_angles_degrees": [86.8, 98.6, 100.0, 111.7, 118.8, 135.6], "iao_charge": -0.07, "iao_charge_in_the_clean_stack": -0.16}, {"atom": "Si103", "bonds_angstrom": {"H114": 1.488, "O106": 1.739, "Si93": 2.341, "Si87": 2.358}, "bond_angles_degrees": [102.3, 104.4, 105.3, 112.8, 114.6, 115.6], "iao_charge": 0.59, "iao_charge_in_the_clean_stack": 0.66}, {"atom": "Al170", "bonds_angstrom": {"O225": 1.726, "O233": 1.729, "O144": 1.757, "O106": 1.905}, "bond_angles_degrees": [92.1, 97.1, 97.5, 113.7, 123.1, 135.2], "iao_charge": 1.33, "iao_charge_in_the_clean_stack": 1.32}, {"atom": "O251", "bonds_angstrom": {"Al143": 1.726, "Al175": 1.947, "Al130": 2.011}, "bond_angles_degrees": [91.8, 108.2, 140.4], "iao_charge": -0.89, "iao_charge_in_the_clean_stack": -0.88}], "distances_across_the_defect_angstrom": {"Si82–Si69": 3.02, "Si82–Si68": 3.45, "Si69–Si68": 3.63, "Si82–Si87": 4.07, "Si87–Si68": 4.14, "Si69–Si87": 4.19}, "new_bonds_angstrom": {"Si68–Si92": 2.51, "Si87–Si103": 2.36, "O106–Al170": 1.9}, "broken_bonds_angstrom": {"Si92–Si103": 3.51, "Al170–O251": 2.57}, "largest_move_of_a_host_atom_angstrom": {"within 5 Å": 1.52, "beyond": 1.04}, "hirshfeld_spins": {"Si69": 0.21, "Si82": 0.21, "Si63": 0.08, "Si91": 0.06}, "hyperfine_couplings_MHz": [{"atom": "Si82", "isotope": "Si-29", "isotropic": -451.1, "principal_values": [-495.5, -431.2, -426.6]}, {"atom": "Si69", "isotope": "Si-29", "isotropic": -425.8, "principal_values": [-464.9, -409.6, -402.8]}, {"atom": "Si63", "isotope": "Si-29", "isotropic": -77.0, "principal_values": [-92.7, -70.6, -67.7]}, {"atom": "Si91", "isotope": "Si-29", "isotropic": -40.7, "principal_values": [-56.2, -33.6, -32.2]}], "localised_orbitals": [{"eV": 0.69, "spin": "up", "filling": 1.0, "share_on_the_near_atoms": 0.67, "largest_shares": {"Si82": 0.19, "Si69": 0.18, "Si63": 0.07, "Si91": 0.06}}, {"eV": 1.43, "spin": "down", "filling": 0.0, "share_on_the_near_atoms": 0.61, "largest_shares": {"Si69": 0.16, "Si82": 0.16, "Si63": 0.07, "Si91": 0.05}}], "included_correction_for_periodic_images_eV": -0.01, "near_atoms_angstrom": {"Si69": [0.97, 1.15, -0.97], "Si82": [-1.13, 1.16, 1.19], "Si68": [-1.44, -1.57, -0.9], "Si92": [-0.68, -1.9, 1.48], "Si87": [1.56, -1.8, 1.94], "Si63": [2.47, -0.03, -2.45], "Si77": [2.48, 2.55, 0.2], "Si58": [-0.12, 2.6, -2.49], "Si59": [-2.74, -0.1, -2.34], "Si60": [-0.12, -2.8, -2.44], "Si73": [-2.75, 2.62, 0.2], "Si91": [-2.83, 0.14, 2.55], "Si90": [-0.13, 2.57, 2.85], "Si79": [2.76, -2.86, 0.23], "Si95": [2.62, -0.06, 3.16], "Si75": [-3.06, -2.95, 0.05], "Si100": [-1.6, -1.4, 3.7], "Si55": [1.2, -1.44, -3.86], "Si84": [-1.45, -4.16, 1.27], "Si103": [1.62, -3.48, 3.59], "H114": [0.37, -3.65, 4.39], "O106": [2.75, -2.91, 4.79], "Si93": [2.56, 5.41, 2.82], "O225": [1.3, -2.0, 6.78], "Al170": [2.25, -3.43, 6.56], "O233": [1.39, -4.89, 6.91], "Al175": [1.89, -1.1, 8.31], "O144": [3.83, -3.96, 7.09], "O251": [1.96, -2.89, 9.06], "Al143": [0.53, -3.14, 10.0], "Al130": [3.06, -4.01, 10.32]}}, "change of HSE06's formation energy in a cell of twice the area, eV": 0.25, "higher_forms_without_the_electronic_search": {"HSE06": [{"eV_higher": 0.03, "net_spin_moment_mu_B": 1}], "r²SCAN": [{"eV_higher": 0.04, "net_spin_moment_mu_B": 1}, {"eV_higher": 0.07, "net_spin_moment_mu_B": 1, "new_bonds_angstrom": {"Si69–Si82": 2.62}}]}}, {"charge": "−2", "formation_energy_eV": {"HSE06": 4.88, "HISS": 5.84, "r²SCAN": 4.34}, "in_HSE06": {"net_spin_moment_mu_B": 0, "atoms": [{"atom": "Si82", "bonds_angstrom": {"Si87": 2.358, "Si68": 2.416, "Si69": 2.482, "Si91": 2.487}, "bond_angles_degrees": [96.6, 96.8, 97.3, 101.8, 105.2, 152.9], "iao_charge": 0.07, "iao_charge_in_the_clean_stack": 0.01}, {"atom": "Si69", "bonds_angstrom": {"Si58": 2.364, "Si77": 2.374, "Si63": 2.429, "Si82": 2.482}, "bond_angles_degrees": [103.1, 104.2, 110.1, 111.0, 111.9, 116.0], "iao_charge": -0.01, "iao_charge_in_the_clean_stack": 0.0}, {"atom": "Si87", "bonds_angstrom": {"Si92": 2.309, "Si82": 2.358, "Si79": 2.364, "Si95": 2.39}, "bond_angles_degrees": [97.7, 103.7, 109.9, 110.0, 112.8, 121.0], "iao_charge": -0.01, "iao_charge_in_the_clean_stack": 0.0}, {"atom": "Si68", "bonds_angstrom": {"Si75": 2.348, "Si59": 2.362, "Si60": 2.37, "Si82": 2.416}, "bond_angles_degrees": [105.4, 105.6, 107.3, 108.2, 109.1, 120.5], "iao_charge": -0.05, "iao_charge_in_the_clean_stack": 0.0}, {"atom": "Si73", "bonds_angstrom": {"Si81": 2.343, "Si66": 2.36, "Si65": 2.365}, "bond_angles_degrees": [102.8, 104.0, 105.1], "iao_charge": -0.29, "iao_charge_in_the_clean_stack": -0.01}, {"atom": "Si90", "bonds_angstrom": {"Si98": 2.327, "Si101": 2.333, "Si85": 2.35}, "bond_angles_degrees": [103.1, 110.2, 110.3], "iao_charge": -0.34, "iao_charge_in_the_clean_stack": -0.11}], "distances_across_the_defect_angstrom": {"Si82–Si87": 2.36, "Si82–Si68": 2.42, "Si82–Si69": 2.48, "Si69–Si87": 3.62, "Si69–Si68": 3.68, "Si87–Si68": 3.79}, "new_bonds_angstrom": {"Si68–Si82": 2.42, "Si69–Si82": 2.48, "Si82–Si87": 2.36}, "broken_bonds_angstrom": {"Si73–Si82": 3.55, "Si82–Si90": 3.26}, "largest_move_of_a_host_atom_angstrom": {"within 5 Å": 1.73, "beyond": 0.8}, "localised_orbitals": [{"eV": 0.9, "spin": "both", "filling": 1.0, "share_on_the_near_atoms": 0.46, "largest_shares": {"Si73": 0.27, "Si81": 0.06, "Si91": 0.05, "Si100": 0.04}}], "included_correction_for_periodic_images_eV": 0.2, "near_atoms_angstrom": {"Si82": [-0.41, 0.12, 0.53], "Si69": [1.08, 1.38, -1.01], "Si68": [-1.44, -1.3, -1.13], "Si87": [1.27, -1.2, 1.52], "Si91": [-2.24, -0.03, 2.21], "Si63": [2.5, 0.04, -2.45], "Si60": [-0.11, -2.68, -2.52], "Si90": [0.03, 2.5, 2.72], "Si58": [-0.15, 2.74, -2.51], "Si79": [2.63, -2.62, 0.21], "Si59": [-2.84, 0.04, -2.48], "Si77": [2.63, 2.71, 0.21], "Si92": [0.09, -2.85, 2.63], "Si73": [-2.79, 2.75, 0.32], "Si75": [-2.83, -2.76, 0.07], "Si95": [2.62, 0.02, 3.07], "Si55": [1.24, -1.34, -3.91], "Si100": [-1.39, -1.56, 3.83], "Si66": [-1.54, 4.07, -1.18], "Si65": [-4.16, 1.46, -1.12], "Si85": [1.32, 4.08, 1.55], "Si101": [1.49, 1.73, 4.37], "Si98": [-1.82, 3.52, 3.7], "Si81": [-4.29, 4.24, 1.34]}}, "change of HSE06's formation energy in a cell of twice the area, eV": 0.1, "higher_forms_without_the_electronic_search": {"r²SCAN": [{"eV_higher": 0.35, "net_spin_moment_mu_B": 0, "new_bonds_angstrom": {"Si68–Si92": 2.44, "Si82–Si92": 2.36, "Si87–Si103": 2.36, "O106–Al170": 1.85}, "broken_bonds_angstrom": {"Si84–Si92": 3.06, "Si92–Si103": 3.8, "Al132–O201": 2.43, "Al170–O251": 2.78}}, {"eV_higher": 0.54, "net_spin_moment_mu_B": 0, "new_bonds_angstrom": {"Si69–Si82": 2.57, "Si69–Si87": 2.59}}, {"eV_higher": 1.05, "net_spin_moment_mu_B": 0, "new_bonds_angstrom": {"Si68–Si69": 2.42, "Si68–Si82": 2.49, "Si68–Si87": 2.54}, "broken_bonds_angstrom": {"Si59–Si68": 2.72, "Si60–Si68": 2.71, "Si68–Si75": 3.27}}]}}], "charges_tried_and_not_held": {"r²SCAN": {"−4": "an electron lay in the stack's own empty states, wholly or in part"}}, "agreement_of_the_functionals": {"formation_energies_of_one_sign": "5 of 5"}, "run_times": ["r²SCAN relaxation in our DFT code, 2 runs (254 to 255 atoms): 63 to 529 s each on 16 vCPUs (AMD EPYC, Intel Xeon 6975P-C).", "search of the defect's forms with the learned potential PET-MAD, 2 runs (254 atoms): 340 to 491 s each on 16 vCPUs (Intel Xeon).", "r²SCAN single point with a search for lower states in our DFT code (255 atoms): 123 s on 16 vCPUs (AMD EPYC).", "r²SCAN rough single points on the proposed forms in our DFT code, 5 runs (254 atoms): 55 to 223 s each on 16 vCPUs (AMD EPYC 9755, Intel Xeon 6975P-C, Intel Xeon Platinum 8175M).", "r²SCAN relaxation in our DFT code, 73 runs (254 to 255 atoms): 11 to 30 s each on one H100.", "relaxations with a learned potential, and not DFT, 10 runs (254 atoms): 6 to 18 s each on one shared H100.", "r²SCAN single point with a search for lower states in our DFT code, 5 runs (254 atoms): 11 to 18 s each on one H100.", "HSE06 relaxation in our DFT code (255 atoms): 289 s on 16 vCPUs (AMD EPYC).", "HSE06 single point with a search for lower states in our DFT code (255 atoms): 433 s on 32 vCPUs (AMD EPYC).", "HSE06 relaxation in our DFT code, 13 runs (254 to 509 atoms): 15 to 72 s each on one H100.", "HSE06 single point with a search for lower states in our DFT code, 11 runs (254 atoms): 32 to 50 s each on one H100.", "HISS single point with a search for lower states in our DFT code, 5 runs (254 atoms): 47 to 50 s each on one H100.", "HISS single point with a search for lower states in our DFT code (255 atoms): 512 s on 32 vCPUs (AMD EPYC).", "TASK single point with a search for lower states in our DFT code, 5 runs (254 atoms): 11 to 16 s each on one H100.", "TASK single point with a search for lower states in our DFT code (255 atoms): 87 s on 16 vCPUs (AMD EPYC).", "HSE06 relaxation in our DFT code (510 atoms): 31 s on one H200."]}